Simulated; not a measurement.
{"series": "Ions by the loss of CO from M(CO)3(NMe3), in the gas", "what_changes": "the central atom, M", "about": "These values are gathered from the members' own records, and the series may have further members that aren't given here. A pair of members is compared in the methods that have both. The methods disagree on it if two put it in opposite orders, each by more than any stated margin, and it's otherwise too close to tell if one is within that margin. Signs are counted likewise. A percentage is null where the mean size is within the margin. Agreement between methods doesn't show that they're right.", "quantities": [{"quantity": "the threshold at 0 K of dissociative ionisation, in eV", "methods_and_checks": ["A threshold is the least energy that an electron has to bring for the parts at rest, with no barrier or resonance calculated, and a negative one means that the step gives out energy. Single points in PySCF, in a triple-zeta basis with diffuse functions (quadruple zeta for CCSD(T)), on ωB97X-D3(BJ) structures, with a shared spin–orbit shift and, unless the value is vertical, zero-point energy. A member may never have been made. Each ion has the lowest form that any start reached. Other isomers weren't searched for, and may lie lower. The check that follows covers only the members that are marked as within it. On 16 measured thresholds of dissociative ionisation (of halomethanes, three hydrides and three carbonyls), ωB97M-V is off by a mean of 0.25 eV (2.1%), which passes the limit of 3% that was set beforehand, as do its trends."], "members": [{"member": "e⁻ + Fe(CO)3(NMe3) → Fe(CO)2(NMe3)⁺ + CO + 2 e⁻", "note": "The methods disagree on the spin of Fe(CO)2(NMe3)⁺: the doublet is lower in r²SCAN-D4, by up to 0.13 eV. The relaxed Fe(CO)2(NMe3)⁺ is taken as the quartet in every method. ωB97M-V lies 0.39 eV outside the other functionals' range for this value, so the main value is unsure. In smaller compounds of transition metals where it did so, CCSD(T) usually lay towards the others. Its own record has more doubts.", "ωB97M-V": 6.88, "PBE0-D3(BJ)": 7.4, "r²SCAN-D4": 8.23, "B2GP-PLYP-D3(BJ)": 7.27}, {"member": "e⁻ + Ru(CO)3(NMe3) → Ru(CO)2(NMe3)⁺ (rearranged) + CO + 2 e⁻", "note": "Ru(CO)2(NMe3)⁺ has 1 new Ru–H contact at a bonding distance (1.98 Å). So this value isn't comparable with an intact ion's. ωB97M-V lies 0.40 eV outside the other functionals' range for this value, so the main value is unsure. In smaller compounds of transition metals where it did so, CCSD(T) usually lay towards the others.", "ωB97M-V": 7.61, "PBE0-D3(BJ)": 8.01, "r²SCAN-D4": 8.29, "B2GP-PLYP-D3(BJ)": 8.41}, {"member": "e⁻ + Ni(CO)3(NMe3) → Ni(CO)2(NMe3)⁺ + CO + 2 e⁻", "note": "ωB97M-V lies 0.37 eV outside the other functionals' range for this value, so the main value is unsure. In smaller compounds of transition metals where it did so, CCSD(T) usually lay towards the others. The double hybrid lies 1.22 eV outside the other functionals' range for this value. Either side may be wrong, as where one determinant describes a species badly.", "ωB97M-V": 7.15, "PBE0-D3(BJ)": 7.51, "r²SCAN-D4": 8.45, "B2GP-PLYP-D3(BJ)": 9.67}, {"member": "e⁻ + Pt(CO)3(NMe3) → Pt(CO)2(NMe3)⁺ + CO + 2 e⁻", "note": "ωB97M-V lies 0.30 eV outside the other functionals' range for this value, so the main value is unsure. In smaller compounds of transition metals where it did so, CCSD(T) usually lay towards the others.", "ωB97M-V": 7.71, "PBE0-D3(BJ)": 8.01, "r²SCAN-D4": 8.21, "B2GP-PLYP-D3(BJ)": 8.07}], "agreement": {"margin": 0.05, "all methods": {"on_each_member's_sign": {"agree": 4, "disagree": 0}, "on_each_pair's_order": {"agree": 2, "disagree": 3, "too_close_to_tell": 1}}, "PBE0-D3(BJ) against ωB97M-V": {"on_each_member's_sign": {"agree": 4, "disagree": 0}, "on_each_pair's_order": {"agree": 5, "disagree": 0, "too_close_to_tell": 1}, "mean_difference": 0.395, "mean_absolute_difference_as_percent_of_the_mean_size": 5.4, "mean_absolute_difference_in_changes_between_members_as_percent_of_their_mean_size": 23.7}, "r²SCAN-D4 against ωB97M-V": {"on_each_member's_sign": {"agree": 4, "disagree": 0}, "on_each_pair's_order": {"agree": 2, "disagree": 3, "too_close_to_tell": 1}, "mean_difference": 0.957, "mean_absolute_difference_as_percent_of_the_mean_size": 13.0, "mean_absolute_difference_in_changes_between_members_as_percent_of_their_mean_size": 107.5}, "B2GP-PLYP-D3(BJ) against ωB97M-V": {"on_each_member's_sign": {"agree": 4, "disagree": 0}, "on_each_pair's_order": {"agree": 3, "disagree": 3}, "mean_difference": 1.02, "mean_absolute_difference_as_percent_of_the_mean_size": 13.9, "mean_absolute_difference_in_changes_between_members_as_percent_of_their_mean_size": 233.6}}}, {"quantity": "the threshold at 0 K of dissociative attachment, with the electron on what remains, in eV", "methods_and_checks": ["A threshold is the least energy that an electron has to bring for the parts at rest, with no barrier or resonance calculated, and a negative one means that the step gives out energy. Single points in PySCF, in a triple-zeta basis with diffuse functions (quadruple zeta for CCSD(T)), on ωB97X-D3(BJ) structures, with a shared spin–orbit shift and, unless the value is vertical, zero-point energy. A member may never have been made. Each ion has the lowest form that any start reached. Other isomers weren't searched for, and may lie lower. Thresholds of attachment aren't checked against measurements."], "members": [{"member": "e⁻ + Fe(CO)3(NMe3) → Fe(CO)2(NMe3)⁻ + CO", "note": "The methods disagree on the spin of Fe(CO)2(NMe3)⁻: the doublet is lower in B2GP-PLYP-D3(BJ), by up to 0.16 eV. The relaxed Fe(CO)2(NMe3)⁻ is taken as the quartet in every method. The double hybrid lies 0.68 eV outside the other functionals' range for this value. Either side may be wrong, as where one determinant describes a species badly. Its own record has more doubts.", "ωB97M-V": 1.45, "PBE0-D3(BJ)": 1.4, "r²SCAN-D4": 1.51, "B2GP-PLYP-D3(BJ)": 2.19}, {"member": "e⁻ + Ru(CO)3(NMe3) → Ru(CO)2(NMe3)⁻ + CO", "ωB97M-V": 1.12, "PBE0-D3(BJ)": 1.22, "r²SCAN-D4": 1.19, "B2GP-PLYP-D3(BJ)": 1.0}, {"member": "e⁻ + Ni(CO)3(NMe3) → Ni(CO)2(NMe3)⁻ + CO", "note": "The double hybrid lies 2.42 eV outside the other functionals' range for this value. Either side may be wrong, as where one determinant describes a species badly. In the reference determinant of B2GP-PLYP-D3(BJ), Ni(CO)2(NMe3)⁻ is a mixture of spins (⟨S²⟩ is 1.52, against 0.75 for a pure doublet), which makes B2GP-PLYP-D3(BJ) less sure.", "ωB97M-V": 1.16, "PBE0-D3(BJ)": 1.11, "r²SCAN-D4": 1.21, "B2GP-PLYP-D3(BJ)": 3.63}, {"member": "e⁻ + Pt(CO)3(NMe3) → Pt(CO)2(NMe3)⁻ (as loosely held pieces) + CO", "note": "Pt(CO)2(NMe3)⁻ has 1 stretched or broken Pt–N bond (4.35 Å). Without the long bond, its pieces are C2O2Pt (Hirshfeld charge -0.89) and C3H9N (Hirshfeld charge -0.11). So this value isn't comparable with an intact ion's.", "ωB97M-V": 0.23, "PBE0-D3(BJ)": 0.2, "r²SCAN-D4": 0.28, "B2GP-PLYP-D3(BJ)": 0.4}], "agreement": {"margin": 0.05, "all methods": {"on_each_member's_sign": {"agree": 4, "disagree": 0}, "on_each_pair's_order": {"agree": 4, "disagree": 2}}, "PBE0-D3(BJ) against ωB97M-V": {"on_each_member's_sign": {"agree": 4, "disagree": 0}, "on_each_pair's_order": {"agree": 5, "disagree": 0, "too_close_to_tell": 1}, "mean_difference": -0.0075, "mean_absolute_difference_as_percent_of_the_mean_size": 5.8, "mean_absolute_difference_in_changes_between_members_as_percent_of_their_mean_size": 12.7}, "r²SCAN-D4 against ωB97M-V": {"on_each_member's_sign": {"agree": 4, "disagree": 0}, "on_each_pair's_order": {"agree": 5, "disagree": 0, "too_close_to_tell": 1}, "mean_difference": 0.0575, "mean_absolute_difference_as_percent_of_the_mean_size": 5.8, "mean_absolute_difference_in_changes_between_members_as_percent_of_their_mean_size": 1.9}, "B2GP-PLYP-D3(BJ) against ωB97M-V": {"on_each_member's_sign": {"agree": 4, "disagree": 0}, "on_each_pair's_order": {"agree": 4, "disagree": 1, "too_close_to_tell": 1}, "mean_difference": 0.815, "mean_absolute_difference_as_percent_of_the_mean_size": 88.4, "mean_absolute_difference_in_changes_between_members_as_percent_of_their_mean_size": 225.4}}}]}